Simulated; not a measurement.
{"formula": "Cs3Cu2I5", "space_group": "Pnma", "property": "each d shell's own U and V, and the gap and moments with them", "method": {"name": "linear response for U and V, starting from the crystal as relaxed in r²SCAN+rVV10", "program": "dft", "settings": {"element": "Cu"}, "run_in": "PBEsol+U+V", "as_run": ["Linear response in the DFT code, in PBEsol, gives this crystal no U. Cu has a full d shell, with every orbital at least 97% filled, and a full shell barely responds to a shift of its levels, so that a U from it would mean nothing."], "in_general": "U, the repulsion within a d shell, and V, that with the ligands' p shells, come from their occupations' response to shifted levels, self-consistently in PBEsol, on the ground state's structure and magnetic order. A U belongs to its functional and orbitals, here the 2+ ions'. Gaps missed measured ones by 0.7 eV on average. A 3d oxide's valence top can be falsely O p, as in LiCoO₂. The DFT code calculates the states, their responses and each U and V. Our own scripts take means, gaps and orbitals' shares from its outputs, and the middle of any V that it gives only as a range."}, "structure": {"cell": {"a": 10.089, "b": 11.576, "c": 14.145}, "sites": [["Cs", "4c", 0.0887, 0.25, 0.0505], ["Cs", "8d", 0.0521, 0.5107, 0.3224], ["Cu", "4c", 0.2118, 0.25, 0.4548], ["Cu", "4c", 0.2409, 0.25, 0.6268], ["I", "4c", 0.1593, 0.25, 0.7938], ["I", "4c", 0.2957, 0.25, 0.2841], ["I", "4c", 0.4615, 0.25, 0.0116], ["I", "8d", 0.1938, 0.5589, 0.0497]], "relaxed_in": "r²SCAN+rVV10", "starting_structure": "a measured one from the Crystallography Open Database"}, "values": {"mean_U_by_linear_response_in_eV": null, "mean_V_to_the_ligands_by_linear_response_in_eV": null, "band_gap_by_PBEsol+U+V_in_eV": null, "largest_moment_of_an_atom_by_PBEsol+U+V_in_μB": null, "d_share_of_the_valence-band_top_by_PBEsol+U+V_in_%": null}, "notes_on_the_results": {"notes": ["Linear response in the DFT code, in PBEsol, gives this crystal no U. Cu has a full d shell, with every orbital at least 97% filled, and a full shell barely responds to a shift of its levels, so that a U from it would mean nothing."]}, "run_times": {"this_calculation": ["PBEsol+U+V ground state (40 atoms, 2 k-points): 39 s on 60 vCPUs (AMD EPYC)."]}}